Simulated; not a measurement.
{"formula": "Bi2NiTeO8", "space_group": "Cmmm", "property": "electric field gradients and quadrupole couplings", "method": {"name": "r²SCAN+U (U = 2.4 eV on Ni)", "program": "our DFT code", "known_error": "In our tests on 74 crystals, none a known magnet or with a U, 83 quadrupole couplings lay typically 10% from the measured ones, but small ones can be far off, and in four salts with nearly degenerate d orbitals Fe's Mössbauer splittings were mostly 1.6 to 3 times too large."}, "notes": ["The gradients are for atoms at rest. Vzz is the tensor's principal value of largest size. A coupling is the size of eQVzz/h, for the isotope's tabulated quadrupole moment Q (Stone, IAEA, INDC(NDS)-0833, 2021, and for Bi arXiv:2503.19488). A site's number counts its element's sites in the structure's order. The gradients are calculated with harder PAW data than usual, which can change the gradients at elements other than Bi by about a tenth.", "Spin–orbit coupling is left out, which can move the gradients at and beside Bi and Te. In our tests it moved some heavy elements' by next to nothing, and Bi's in Bi₂Se₃ by over half.", "The gradient at Ni is less sure than the known error says. In our repeats of gradients over 0.3 × 10²¹ V/m² that passed our other checks, our DFT code's and VASP's sizes differed by over a quarter at 17 of 48 sites of Ni and 12 of 44 of Ir, against 4% of all others.", "The gradients are those of the magnetic state, whose order, uneven filling of the orbitals or slight distortion can give a site a gradient or an asymmetry that the structure's symmetry forbids. Where it makes a site's atoms differ, the largest is given. An NQR line leaves out the hyperfine field of that order, which would split it.", "The remaining notes are on the crystal's structure and ground state.", "r²SCAN+U can choose the wrong magnetic order, or give one to a crystal that really has none."], "caution": "Some of these results are doubtful; see the notes after them.", "structure": {"cell": {"a": 6.802, "b": 6.958, "c": 6.695}, "sites": [["Bi", "4k", 0, 0, 0.2434], ["Ni", "2b", 0.5, 0, 0], ["Te", "2c", 0.5, 0, 0.5], ["O", "4g", 0.2067, 0, 0], ["O", "4h", 0.2146, 0, 0.5], ["O", "8n", 0, 0.3202, 0.2769]], "relaxed_in": "r²SCAN+U (U = 2.4 eV on Ni)", "starting_structure": "a calculated one from the Alexandria database"}, "values": {"sites": {"Bi": {"Vzz_1e21_V_per_m2": -13.1, "asymmetry": 0.41, "Vzz_axis": "along c", "isotope": "209Bi", "quadrupole_coupling_size_MHz": 134, "highest_NQR_line_MHz": 22.0}, "Ni": {"Vzz_1e21_V_per_m2": -10.1, "asymmetry": 0.23, "isotope": "61Ni", "quadrupole_coupling_size_MHz": 39.7, "highest_NQR_line_MHz": 20.1}, "Te": {"Vzz_1e21_V_per_m2": -5.44, "asymmetry": 0.79}, "O1": {"Vzz_1e21_V_per_m2": -11.2, "asymmetry": 0.94, "isotope": "17O", "quadrupole_coupling_size_MHz": 6.9, "highest_NQR_line_MHz": 1.84}, "O2": {"Vzz_1e21_V_per_m2": -12.2, "asymmetry": 0.63, "isotope": "17O", "quadrupole_coupling_size_MHz": 7.58, "highest_NQR_line_MHz": 2.13}, "O3": {"Vzz_1e21_V_per_m2": 12.9, "asymmetry": 0.84, "isotope": "17O", "quadrupole_coupling_size_MHz": 7.96, "highest_NQR_line_MHz": 2.16}}}, "ground_state": {"method": "r²SCAN+U", "program": "our DFT code", "energy_above_hull_meV_per_atom": 118, "magnetic_order": "antiferromagnetic", "kind_of_order_is_decided_in_this_method": false}, "notes_on_the_results": {"notes": ["By Löwdin's projections, Bi's p orbital along the axis of Vzz holds 0.53 electrons, and the two across it 0.52 each on average. These counts move charge from anions to cations, so they compare only between sites with like neighbours, and to about 0.03 electron. In our tests an imbalance of under 0.2 electron followed the gradient poorly.", "At Ni, Te, O1, O2 and O3, a coarser mesh of k-points may change the gradient by up to a quarter, or by 0.04 × 10²¹ V/m² where it is small.", "Where the asymmetry is near 1, Vzz's sign and axis say little.", "The remaining notes are on the crystal's structure and ground state.", "The magnetic order is undecided, since the lowest states are too close to rank with confidence.", "The electrons with a U may settle in several states, and this is the lowest that a search found in this cell.", "The crystal comes out as a metal with its U, which suits insulators: a U favours moments, and an order of charges or orbitals that would open a gap can be missed."]}, "run_times": {"this_property": ["Our DFT code, r²SCAN+U single point with electric field gradients (24 atoms, 600 k-points, spin-polarised, 800 eV cutoff): 2.2 min on 32 vCPUs (AMD EPYC).", "Our DFT code, r²SCAN+U single point with electric field gradients (24 atoms, 288 k-points, spin-polarised, 800 eV cutoff): 71 s on 16 vCPUs (AMD EPYC).", "Our DFT code, r²SCAN+U single point (24 atoms, 288 k-points, spin-polarised): 62 s on 16 vCPUs (AMD EPYC).", "Together these used 1.8 vCPU-hours."]}}